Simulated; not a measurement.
{"material": "amorphous Ti₀.₇Ga₀.₃O₁.₈₅ on Ge", "family": "amorphous insulators on silicon, germanium and other cubic channels", "design": {"channel": "Ge", "host": "Ti", "guest": "Ga", "share": 0.3, "nitrogen": 0}, "what": "one periodic stack of amorphous Ti₀.₇Ga₀.₃O₁.₈₅ and Ge(001), with two interfaces", "formula": "Ga14Ti33Ge88O103", "method": "A stack is periodic, with two abrupt interfaces on Ge(001), and has no native oxide, interlayer, hydrogen or fixed charge. The insulator has just enough extra anions to take the electrons of the faces' cut bonds. The insulator was melted and quenched between the faces by the learned potential PET-MAD, with every mass set to 25 u, under restraints that keep the channel whole, its back bonds free of anions, the anions apart and the film unpolarised. Then r²SCAN relaxed it for up to about eight steps at one k-point, with the channel's inner planes held, and lined up the two sides by the potentials at their atoms. The insulator's edges are medians over 6 cells of the glass alone, which PET-MAD quenched and r²SCAN relaxed. They are from PBE0 with 1/ε∞ of exact exchange, in one snapshot of PET-MAD's zero-point and 300 K vibrations. The channel's edges are HSE06's at r²SCAN's lattice, with the valence edge raised as spin–orbit coupling raises r²SCAN's. The code is our DFT code, but for the channel's lattice and spin–orbit shift and the glass's ε∞, which are VASP's.", "check_against_measurements": {"summary": "This method failed its check, against internal photoemission from one group on 12 channels and photoemission from seven groups on silicon. Between channels, a change in the insulator's conduction edge over the channel's valence edge was 0.68 eV off (root mean square), where 0.5 was allowed and predicting no change gives 0.70. A change of insulator was 0.69 eV off for electrons, against 0.64, and 0.87 for holes, against 0.92. Without silica, both were about twice as far off as predicting no change. Against internal photoemission, the conduction edges of insulators other than silica lay 0.5 eV too low on silicon, on average, and 0.5 eV too high on germanium. Barriers for holes were 0.7 eV too high on average, and Al₂O₃'s and HfO₂'s on silicon 0.9 to 2.3 eV too high. Nine of the alloy channels weren't compared, SiGe among them. The channel's gap, which the barrier for electrons subtracts, is unchecked, as are the density, the permittivity and the bonds.", "properties": {}}, "caveats": ["The potential feels no long-range field, and it sets where the ions near the interface end up, and so the interface's dipole. Melting eight pairs again in r²SCAN moved their mean barriers by up to 0.7 eV, and the standard errors leave that out.", "A stack has a gap if r²SCAN gives it over 0.3 eV at its one k-point. The others are averaged in, and the mean is unsound if they are the majority.", "By our own rule, a cell is partly crystallised if its cations' strongest Bragg peak is over half a perfect crystal's. Glassy ones have 0.15 to 0.4 of it, and some lie between.", "The hybrid's gaps of these glasses can miss those of real films by about 2 eV either way. Silica's is 9.9 eV against a measured 8.9 (Afanas'ev and Stesmans, 2000)."], "this_stack": {"electron_barrier_ev": 2.032, "hole_barrier_ev": 2.371, "r2scan_gap_at_one_k_point_ev": 0.599}, "mean_of_all_stacks": {"electron_barrier_ev": 1.194, "hole_barrier_ev": 3.208, "percent_with_a_gap": 100.0}, "partly_crystallised": false, "strongest_bragg_peak_of_the_cations": 0.188, "mean_atom_of_the_channel_faces": {"bonds_to_insulator_anions": 1.938, "bonds_to_insulator_cations": 0.0, "bonds_along_the_face": 0.0, "share_with_under_four_bonds": 0.062}, "largest_force_left_ev_angstrom": 0.068, "quench_ps": 15.0, "structure_from_learned_potential": {"lattice_angstrom": [[11.361, 0.0, 0.0], [0.0, 11.361, 0.0], [0.0, 0.0, 32.089]], "sites_fractional": [["Ge", 0.9752, 0.9788, 0.4433], ["Ge", 0.269, 0.2862, 0.4375], ["Ge", 0.0065, 0.5006, 0.4535], ["Ge", 0.2245, 0.7237, 0.4452], ["Ge", 0.5195, 0.0099, 0.4442], ["Ge", 0.7337, 0.216, 0.4456], ["Ge", 0.4876, 0.4845, 0.4487], ["Ge", 0.7761, 0.7641, 0.4378], ["Ge", 0.1197, 0.3898, 0.3967], ["Ge", 0.3793, 0.1282, 0.4009], ["Ge", 0.1241, 0.8721, 0.4005], ["Ge", 0.378, 0.6245, 0.4016], ["Ge", 0.6275, 0.3728, 0.4032], ["Ge", 0.8748, 0.1206, 0.3973], ["Ge", 0.6302, 0.877, 0.3975], ["Ge", 0.8881, 0.617, 0.3987], ["Ge", 0.0019, 0.2514, 0.3552], ["Ge", 0.2512, 0.001, 0.3572], ["Ge", 0.0015, 0.7502, 0.3542], ["Ge", 0.2539, 0.5054, 0.354], ["Ge", 0.5029, 0.2514, 0.3557], ["Ge", 0.7499, 0.0006, 0.3528], ["Ge", 0.5002, 0.7508, 0.3562], ["Ge", 0.7509, 0.4994, 0.3567], ["Ge", 0.125, 0.125, 0.3098], ["Ge", 0.375, 0.375, 0.3098], ["Ge", 0.125, 0.625, 0.3098], ["Ge", 0.375, 0.875, 0.3098], ["Ge", 0.625, 0.125, 0.3098], ["Ge", 0.875, 0.375, 0.3098], ["Ge", 0.625, 0.625, 0.3098], ["Ge", 0.875, 0.875, 0.3098], ["Ge", 0.0, 0.0, 0.2655], ["Ge", 0.25, 0.25, 0.2655], ["Ge", 0.0, 0.5, 0.2655], ["Ge", 0.25, 0.75, 0.2655], ["Ge", 0.5, 0.0, 0.2655], ["Ge", 0.75, 0.25, 0.2655], ["Ge", 0.5, 0.5, 0.2655], ["Ge", 0.75, 0.75, 0.2655], ["Ge", 0.125, 0.375, 0.2213], ["Ge", 0.375, 0.125, 0.2213], ["Ge", 0.125, 0.875, 0.2213], ["Ge", 0.375, 0.625, 0.2213], ["Ge", 0.625, 0.375, 0.2213], ["Ge", 0.875, 0.125, 0.2213], ["Ge", 0.625, 0.875, 0.2213], ["Ge", 0.875, 0.625, 0.2213], ["Ge", 0.0, 0.25, 0.177], ["Ge", 0.25, 0.0, 0.177], ["Ge", 0.0, 0.75, 0.177], ["Ge", 0.25, 0.5, 0.177], ["Ge", 0.5, 0.25, 0.177], ["Ge", 0.75, 0.0, 0.177], ["Ge", 0.5, 0.75, 0.177], ["Ge", 0.75, 0.5, 0.177], ["Ge", 0.125, 0.125, 0.1328], ["Ge", 0.375, 0.375, 0.1328], ["Ge", 0.125, 0.625, 0.1328], ["Ge", 0.375, 0.875, 0.1328], ["Ge", 0.625, 0.125, 0.1328], ["Ge", 0.875, 0.375, 0.1328], ["Ge", 0.625, 0.625, 0.1328], ["Ge", 0.875, 0.875, 0.1328], ["Ge", 0.0031, 0.9997, 0.0855], ["Ge", 0.2532, 0.2483, 0.0867], ["Ge", 0.0065, 0.4954, 0.0909], ["Ge", 0.2484, 0.7582, 0.0866], ["Ge", 0.4974, 0.0011, 0.0915], ["Ge", 0.7461, 0.2549, 0.086], ["Ge", 0.5007, 0.5019, 0.0845], ["Ge", 0.7512, 0.7483, 0.0882], ["Ge", 0.1315, 0.3811, 0.0441], ["Ge", 0.3853, 0.124, 0.0447], ["Ge", 0.131, 0.8829, 0.0373], ["Ge", 0.3815, 0.642, 0.0423], ["Ge", 0.6214, 0.3756, 0.0361], ["Ge", 0.8776, 0.1306, 0.0434], ["Ge", 0.6175, 0.8768, 0.0487], ["Ge", 0.8845, 0.6194, 0.0485], ["Ge", 0.9871, 0.276, 0.0008], ["Ge", 0.2854, 0.9936, 0.9955], ["Ge", 0.016, 0.7274, 0.0008], ["Ge", 0.2343, 0.5346, 0.0033], ["Ge", 0.5189, 0.2175, 0.9929], ["Ge", 0.7252, 0.0177, 0.0074], ["Ge", 0.4921, 0.7828, 0.9939], ["Ge", 0.7764, 0.4946, 0.9997], ["O", 0.3827, 0.1187, 0.8644], ["O", 0.2261, 0.0613, 0.5371], ["Ga", 0.8669, 0.3503, 0.916], ["Ti", 0.7087, 0.144, 0.5358], ["Ti", 0.5631, 0.5765, 0.7711], ["O", 0.6278, 0.1086, 0.4684], ["O", 0.0218, 0.8279, 0.597], ["Ga", 0.6612, 0.8219, 0.6653], ["O", 0.9405, 0.9513, 0.7513], ["Ga", 0.5388, 0.1553, 0.594], ["Ti", 0.6318, 0.4386, 0.8687], ["O", 0.118, 0.9757, 0.8109], ["O", 0.6377, 0.2537, 0.5646], ["O", 0.9608, 0.0086, 0.6551], ["Ti", 0.9602, 0.9464, 0.806], ["O", 0.7802, 0.8314, 0.8905], ["O", 0.0251, 0.6915, 0.7494], ["O", 0.9663, 0.3587, 0.7778], ["O", 1.0, 0.1803, 0.7239], ["Ti", 0.6079, 0.8522, 0.7635], ["O", 0.8328, 0.5475, 0.7434], ["Ga", 0.8002, 0.1681, 0.8479], ["Ti", 0.1134, 0.1502, 0.5182], ["O", 0.9435, 0.4049, 0.6865], ["O", 0.5678, 0.1962, 0.7888], ["O", 0.3232, 0.484, 0.9625], ["Ga", 0.6687, 0.9257, 0.8594], ["O", 0.1209, 0.6236, 0.9812], ["Ti", 0.6252, 0.6545, 0.5258], ["O", 0.7041, 0.6886, 0.4772], ["O", 0.5805, 0.0339, 0.5527], ["O", 0.7676, 0.108, 0.6991], ["O", 0.448, 0.4224, 0.7663], ["O", 0.2912, 0.3462, 0.8958], ["O", 0.0889, 0.8006, 0.6706], ["O", 0.1954, 0.9934, 0.6265], ["O", 0.1856, 0.3733, 0.7379], ["O", 0.3715, 0.4651, 0.68], ["O", 0.9587, 0.9798, 0.8696], ["O", 0.2575, 0.0918, 0.9555], ["O", 0.2545, 0.7704, 0.4952], ["Ga", 0.2475, 0.7408, 0.8807], ["O", 0.7551, 0.9032, 0.9714], ["Ga", 0.321, 0.4696, 0.7342], ["O", 0.6309, 0.0941, 0.6372], ["O", 0.4714, 0.6491, 0.7253], ["O", 0.7603, 0.6118, 0.9648], ["Ti", 0.3168, 0.1914, 0.9118], ["O", 0.6531, 0.4703, 0.8034], ["O", 0.8849, 0.1953, 0.897], ["Ti", 0.0575, 0.3105, 0.7036], ["O", 0.8488, 0.7778, 0.7011], ["O", 0.492, 0.5184, 0.889], ["Ti", 0.026, 0.1098, 0.9137], ["O", 0.7951, 0.2316, 0.4954], ["O", 0.4513, 0.8654, 0.7698], ["O", 0.737, 0.4519, 0.6491], ["O", 0.6153, 0.4767, 0.7179], ["Ti", 0.5333, 0.6968, 0.8919], ["O", 0.2612, 0.7018, 0.6138], ["O", 0.1277, 0.4875, 0.8226], ["O", 0.3906, 0.8896, 0.9752], ["O", 0.4435, 0.5993, 0.6273], ["O", 0.4459, 0.2308, 0.9455], ["Ti", 0.3242, 0.9845, 0.7357], ["O", 0.7779, 0.8924, 0.6319], ["O", 0.5528, 0.8496, 0.6196], ["O", 0.1834, 0.2406, 0.4795], ["Ga", 0.8252, 0.6934, 0.8504], ["O", 0.3319, 0.0639, 0.785], ["O", 0.3415, 0.8838, 0.5751], ["Ga", 0.8726, 0.0972, 0.7423], ["O", 0.6377, 0.9164, 0.7112], ["O", 0.7918, 0.0564, 0.5752], ["Ti", 0.0408, 0.5503, 0.8658], ["Ti", 0.5918, 0.0901, 0.6928], ["O", 0.9876, 0.441, 0.8987], ["Ti", 0.8074, 0.5346, 0.6075], ["Ga", 0.3788, 0.8386, 0.5205], ["Ti", 0.6718, 0.9199, 0.5822], ["O", 0.0056, 0.9866, 0.9466], ["O", 0.1715, 0.4367, 0.6135], ["O", 0.1735, 0.5859, 0.6805], ["Ga", 0.5269, 0.1663, 0.8428], ["O", 0.6819, 0.9313, 0.8024], ["O", 0.8757, 0.7918, 0.8062], ["Ti", 0.2699, 0.5394, 0.6391], ["O", 0.5817, 0.7473, 0.9481], ["Ga", 0.3032, 0.042, 0.5865], ["Ti", 0.925, 0.8095, 0.6459], ["Ti", 0.1613, 0.831, 0.6194], ["Ti", 0.2263, 0.0855, 0.8268], ["O", 0.3873, 0.1654, 0.6029], ["Ti", 0.1545, 0.7039, 0.719], ["O", 0.8778, 0.3803, 0.9775], ["O", 0.119, 0.6133, 0.4537], ["O", 0.977, 0.7036, 0.8772], ["O", 0.5401, 0.5354, 0.4957], ["O", 0.8949, 0.224, 0.6266], ["Ti", 0.8255, 0.4272, 0.796], ["O", 0.8795, 0.6669, 0.6285], ["O", 0.1531, 0.8456, 0.9056], ["O", 0.4508, 0.9267, 0.4813], ["O", 0.8705, 0.0997, 0.8024], ["O", 0.8877, 0.549, 0.8277], ["O", 0.6823, 0.6309, 0.871], ["O", 0.693, 0.8099, 0.547], ["O", 0.4764, 0.7212, 0.544], ["Ti", 0.9992, 0.8596, 0.9067], ["O", 0.3779, 0.6912, 0.9086], ["O", 0.7197, 0.4083, 0.9144], ["Ga", 0.1057, 0.0753, 0.6673], ["O", 0.3789, 0.3763, 0.4611], ["O", 0.7863, 0.3277, 0.8386], ["Ti", 0.5792, 0.3195, 0.7544], ["O", 0.8683, 0.875, 0.4605], ["O", 0.9284, 0.4427, 0.5905], ["O", 0.4445, 0.0301, 0.7007], ["O", 0.1114, 0.2399, 0.655], ["O", 0.5551, 0.2407, 0.7065], ["O", 0.1676, 0.224, 0.8114], ["O", 0.5377, 0.8383, 0.8684], ["O", 0.7554, 0.3273, 0.7464], ["O", 0.5486, 0.3119, 0.8638], ["Ti", 0.3325, 0.4983, 0.9065], ["O", 0.2586, 0.8232, 0.7356], ["Ti", 0.7621, 0.7663, 0.9448], ["Ti", 0.8287, 0.0935, 0.6383], ["O", 0.1939, 0.584, 0.8894], ["Ti", 0.3479, 0.734, 0.7811], ["O", 0.166, 0.1242, 0.8847], ["O", 0.2685, 0.7721, 0.826], ["O", 0.6785, 0.7041, 0.766], ["O", 0.636, 0.1186, 0.9794], ["O", 0.064, 0.2465, 0.5614], ["Ti", 0.0369, 0.3336, 0.6065], ["Ga", 0.4312, 0.7452, 0.6004], ["O", 0.7062, 0.5724, 0.5642], ["O", 0.4681, 0.6456, 0.8084], ["O", 0.9339, 0.7651, 0.9552], ["O", 0.0432, 0.2314, 0.9531], ["Ti", 0.7857, 0.4377, 0.7042], ["O", 0.6629, 0.0879, 0.8653], ["O", 0.258, 0.6083, 0.7559], ["Ti", 0.1177, 0.3612, 0.7914], ["Ti", 0.8655, 0.7111, 0.7505], ["Ti", 0.5253, 0.5709, 0.6796], ["O", 0.0137, 0.0521, 0.4888], ["O", 0.202, 0.048, 0.7109], ["O", 0.6436, 0.6665, 0.6661]]}, "structure_after_r2scan": {"lattice_angstrom": [[11.361, 0.0, 0.0], [0.0, 11.361, 0.0], [0.0, 0.0, 32.089]], "sites_fractional": [["Ge", 0.9746, 0.9763, 0.4433], ["Ge", 0.2628, 0.2867, 0.4383], ["Ge", 0.0105, 0.5089, 0.4597], ["Ge", 0.226, 0.7294, 0.4451], ["Ge", 0.5173, 0.0068, 0.4444], ["Ge", 0.7303, 0.2135, 0.4466], ["Ge", 0.4832, 0.4839, 0.4473], ["Ge", 0.7767, 0.7602, 0.4383], ["Ge", 0.1106, 0.3924, 0.3972], ["Ge", 0.3757, 0.1268, 0.4008], ["Ge", 0.1234, 0.8728, 0.3997], ["Ge", 0.376, 0.6257, 0.4012], ["Ge", 0.6262, 0.3714, 0.4035], ["Ge", 0.8731, 0.1206, 0.3982], ["Ge", 0.6292, 0.8743, 0.397], ["Ge", 0.8901, 0.611, 0.3982], ["Ge", 0.0005, 0.2506, 0.355], ["Ge", 0.2499, 0.0006, 0.3562], ["Ge", 0.9999, 0.7483, 0.3547], ["Ge", 0.2506, 0.503, 0.355], ["Ge", 0.5018, 0.2502, 0.3562], ["Ge", 0.7498, 0.9998, 0.3534], ["Ge", 0.4993, 0.7492, 0.3554], ["Ge", 0.7501, 0.4983, 0.3562], ["Ge", 0.125, 0.125, 0.3098], ["Ge", 0.375, 0.375, 0.3098], ["Ge", 0.125, 0.625, 0.3098], ["Ge", 0.375, 0.875, 0.3098], ["Ge", 0.625, 0.125, 0.3098], ["Ge", 0.875, 0.375, 0.3098], ["Ge", 0.625, 0.625, 0.3098], ["Ge", 0.875, 0.875, 0.3098], ["Ge", 0.0, 0.0, 0.2655], ["Ge", 0.25, 0.25, 0.2655], ["Ge", 0.0, 0.5, 0.2655], ["Ge", 0.25, 0.75, 0.2655], ["Ge", 0.5, 0.0, 0.2655], ["Ge", 0.75, 0.25, 0.2655], ["Ge", 0.5, 0.5, 0.2655], ["Ge", 0.75, 0.75, 0.2655], ["Ge", 0.125, 0.375, 0.2213], ["Ge", 0.375, 0.125, 0.2213], ["Ge", 0.125, 0.875, 0.2213], ["Ge", 0.375, 0.625, 0.2213], ["Ge", 0.625, 0.375, 0.2213], ["Ge", 0.875, 0.125, 0.2213], ["Ge", 0.625, 0.875, 0.2213], ["Ge", 0.875, 0.625, 0.2213], ["Ge", 0.0, 0.25, 0.177], ["Ge", 0.25, 0.0, 0.177], ["Ge", 0.0, 0.75, 0.177], ["Ge", 0.25, 0.5, 0.177], ["Ge", 0.5, 0.25, 0.177], ["Ge", 0.75, 0.0, 0.177], ["Ge", 0.5, 0.75, 0.177], ["Ge", 0.75, 0.5, 0.177], ["Ge", 0.125, 0.125, 0.1328], ["Ge", 0.375, 0.375, 0.1328], ["Ge", 0.125, 0.625, 0.1328], ["Ge", 0.375, 0.875, 0.1328], ["Ge", 0.625, 0.125, 0.1328], ["Ge", 0.875, 0.375, 0.1328], ["Ge", 0.625, 0.625, 0.1328], ["Ge", 0.875, 0.875, 0.1328], ["Ge", 0.0021, 1.0, 0.0863], ["Ge", 0.2506, 0.2494, 0.0872], ["Ge", 0.0049, 0.4952, 0.0907], ["Ge", 0.2478, 0.7577, 0.0872], ["Ge", 0.4967, 0.001, 0.0917], ["Ge", 0.7448, 0.2543, 0.086], ["Ge", 0.5008, 0.5002, 0.0851], ["Ge", 0.7508, 0.747, 0.0889], ["Ge", 0.1255, 0.377, 0.043], ["Ge", 0.3796, 0.1218, 0.0454], ["Ge", 0.1262, 0.8797, 0.0379], ["Ge", 0.3784, 0.6374, 0.0432], ["Ge", 0.6177, 0.3728, 0.0354], ["Ge", 0.8738, 0.1265, 0.0434], ["Ge", 0.6158, 0.873, 0.0493], ["Ge", 0.8794, 0.6156, 0.0481], ["Ge", 0.9798, 0.2704, 1.0], ["Ge", 0.2808, 0.989, 0.9974], ["Ge", 0.0132, 0.722, 0.0024], ["Ge", 0.2305, 0.5308, 0.0044], ["Ge", 0.5134, 0.2116, 0.9935], ["Ge", 0.7217, 0.0124, 0.008], ["Ge", 0.487, 0.7796, 0.9965], ["Ge", 0.7733, 0.4899, 0.9989], ["O", 0.3741, 0.1089, 0.8639], ["O", 0.234, 0.0564, 0.5349], ["Ga", 0.8565, 0.3344, 0.9146], ["Ti", 0.7017, 0.1386, 0.5364], ["Ti", 0.5557, 0.5629, 0.7683], ["O", 0.623, 0.1065, 0.4683], ["O", 0.0148, 0.8187, 0.5933], ["Ga", 0.6695, 0.8052, 0.6661], ["O", 0.9244, 0.926, 0.7514], ["Ga", 0.5328, 0.1482, 0.5944], ["Ti", 0.6195, 0.4304, 0.8669], ["O", 0.1062, 0.9674, 0.8104], ["O", 0.6328, 0.248, 0.5662], ["O", 0.9524, 0.9935, 0.6545], ["Ti", 0.95, 0.9301, 0.8066], ["O", 0.7633, 0.8168, 0.8912], ["O", 0.0145, 0.6844, 0.7456], ["O", 0.9611, 0.3486, 0.7753], ["O", 0.9892, 0.1608, 0.7245], ["Ti", 0.5924, 0.8379, 0.7623], ["O", 0.8255, 0.5416, 0.7419], ["Ga", 0.7891, 0.1516, 0.8467], ["Ti", 0.1158, 0.1435, 0.5184], ["O", 0.9366, 0.3913, 0.6864], ["O", 0.5612, 0.1828, 0.7862], ["O", 0.3172, 0.4752, 0.9636], ["Ga", 0.6523, 0.9118, 0.8589], ["O", 0.1201, 0.6224, 0.982], ["Ti", 0.622, 0.6502, 0.5249], ["O", 0.7101, 0.6793, 0.4773], ["O", 0.5719, 0.0287, 0.5526], ["O", 0.7579, 0.0896, 0.6988], ["O", 0.4394, 0.4081, 0.7631], ["O", 0.2809, 0.3325, 0.8974], ["O", 0.083, 0.7898, 0.6665], ["O", 0.1845, 0.9851, 0.6242], ["O", 0.1778, 0.3577, 0.7372], ["O", 0.3624, 0.453, 0.6772], ["O", 0.9491, 0.9613, 0.8699], ["O", 0.2502, 0.0826, 0.9562], ["O", 0.2479, 0.7787, 0.4952], ["Ga", 0.2398, 0.7232, 0.8796], ["O", 0.7506, 0.901, 0.9705], ["Ga", 0.312, 0.4538, 0.7312], ["O", 0.6243, 0.0794, 0.6364], ["O", 0.462, 0.6382, 0.7229], ["O", 0.7534, 0.6004, 0.9616], ["Ti", 0.3115, 0.1785, 0.9124], ["O", 0.6461, 0.4607, 0.8021], ["O", 0.8734, 0.1789, 0.8959], ["Ti", 0.0458, 0.2935, 0.705], ["O", 0.8317, 0.7669, 0.6972], ["O", 0.4829, 0.507, 0.8909], ["Ti", 0.0171, 0.0961, 0.9129], ["O", 0.7894, 0.2273, 0.4967], ["O", 0.4358, 0.8512, 0.7697], ["O", 0.7336, 0.4436, 0.6476], ["O", 0.6073, 0.4655, 0.7162], ["Ti", 0.5249, 0.6842, 0.895], ["O", 0.2509, 0.6896, 0.6102], ["O", 0.1171, 0.4833, 0.8215], ["O", 0.3861, 0.8852, 0.9777], ["O", 0.4331, 0.5913, 0.6258], ["O", 0.4414, 0.2201, 0.9456], ["Ti", 0.3139, 0.9719, 0.7359], ["O", 0.7731, 0.8829, 0.6295], ["O", 0.5501, 0.8378, 0.6193], ["O", 0.1789, 0.2446, 0.4812], ["Ga", 0.8133, 0.677, 0.8504], ["O", 0.3213, 0.0537, 0.7849], ["O", 0.3358, 0.8757, 0.576], ["Ga", 0.8632, 0.0744, 0.7415], ["O", 0.6265, 0.9009, 0.7103], ["O", 0.7838, 0.0488, 0.5749], ["Ti", 0.0293, 0.5362, 0.866], ["Ti", 0.584, 0.0737, 0.6921], ["O", 0.9804, 0.4206, 0.897], ["Ti", 0.8031, 0.5238, 0.6054], ["Ga", 0.3767, 0.8364, 0.5208], ["Ti", 0.6612, 0.911, 0.5819], ["O", 0.003, 0.9732, 0.9464], ["O", 0.1645, 0.4211, 0.6118], ["O", 0.1638, 0.5745, 0.6769], ["Ga", 0.5158, 0.1569, 0.8401], ["O", 0.6669, 0.9142, 0.8022], ["O", 0.8665, 0.7748, 0.8068], ["Ti", 0.2614, 0.5283, 0.6362], ["O", 0.5744, 0.7395, 0.951], ["Ga", 0.2974, 0.0349, 0.5867], ["Ti", 0.9223, 0.8011, 0.6419], ["Ti", 0.1565, 0.8211, 0.6153], ["Ti", 0.2152, 0.0766, 0.8266], ["O", 0.3823, 0.1551, 0.6051], ["Ti", 0.146, 0.6918, 0.7158], ["O", 0.8685, 0.3713, 0.9762], ["O", 0.1223, 0.6171, 0.452], ["O", 0.9627, 0.6877, 0.8792], ["O", 0.5352, 0.5339, 0.4944], ["O", 0.8874, 0.2108, 0.6273], ["Ti", 0.8167, 0.4126, 0.7946], ["O", 0.8746, 0.6558, 0.6261], ["O", 0.1475, 0.83, 0.9046], ["O", 0.4554, 0.9161, 0.4808], ["O", 0.8604, 0.0797, 0.802], ["O", 0.8771, 0.5329, 0.8285], ["O", 0.6682, 0.6166, 0.8694], ["O", 0.6857, 0.8044, 0.5454], ["O", 0.4713, 0.7152, 0.5431], ["Ti", 0.9945, 0.8448, 0.9075], ["O", 0.3681, 0.6783, 0.9097], ["O", 0.7102, 0.3933, 0.9112], ["Ga", 0.0965, 0.0622, 0.6662], ["O", 0.3722, 0.3787, 0.4598], ["O", 0.7794, 0.3096, 0.8354], ["Ti", 0.571, 0.3062, 0.7512], ["O", 0.8695, 0.8705, 0.46], ["O", 0.9227, 0.4286, 0.5899], ["O", 0.4356, 0.0178, 0.702], ["O", 0.1028, 0.2271, 0.6558], ["O", 0.5501, 0.2272, 0.7035], ["O", 0.158, 0.2181, 0.8131], ["O", 0.5234, 0.8229, 0.8696], ["O", 0.7476, 0.3196, 0.745], ["O", 0.5346, 0.3045, 0.8596], ["Ti", 0.323, 0.4846, 0.9076], ["O", 0.2483, 0.8092, 0.7336], ["Ti", 0.7561, 0.7605, 0.9459], ["Ti", 0.8196, 0.08, 0.6375], ["O", 0.184, 0.5684, 0.8903], ["Ti", 0.3355, 0.7164, 0.7794], ["O", 0.158, 0.1089, 0.885], ["O", 0.2543, 0.7511, 0.8245], ["O", 0.6675, 0.6931, 0.764], ["O", 0.6322, 0.1148, 0.9813], ["O", 0.0608, 0.2273, 0.5634], ["Ti", 0.0307, 0.3192, 0.6073], ["Ga", 0.4273, 0.7371, 0.5996], ["O", 0.6998, 0.5646, 0.5629], ["O", 0.4549, 0.6272, 0.805], ["O", 0.9278, 0.7565, 0.9571], ["O", 0.031, 0.218, 0.9527], ["Ti", 0.7797, 0.4313, 0.7029], ["O", 0.6496, 0.0751, 0.8638], ["O", 0.2464, 0.5927, 0.7523], ["Ti", 0.1106, 0.3545, 0.7911], ["Ti", 0.8564, 0.7067, 0.7483], ["Ti", 0.5155, 0.5596, 0.6773], ["O", 0.0153, 0.0469, 0.4891], ["O", 0.1924, 0.0331, 0.7098], ["O", 0.6347, 0.6527, 0.6634]]}, "definitions": "The barrier for holes is the channel's valence edge less the insulator's, and that for electrons is the insulator's conduction edge less the channel's. By our own rule, the glass's valence edge passes over one filled level for every 20 anions, which in oxides usually puts it 0.2 to 0.7 eV under the highest, and with nitrogen can put it further. Its conduction edge passes over up to as many empty levels that are spread over fewer than ten atoms.", "run_times": ["r²SCAN and HSE06 on the channel's crystal in our DFT code (8 atoms): 44 s on 16 vCPUs (Intel Xeon).", "melt, quench and vibrations of the glass with PET-MAD, 6 runs (114 atoms): 1,503 to 3,183 s each on 4 vCPUs (AMD EPYC, Intel Xeon).", "r²SCAN relaxation of the glass in our DFT code, 6 runs (114 atoms): 190 to 636 s each on 16 vCPUs (AMD EPYC).", "levels of the glass in our DFT code, once with HSE06 and twice with dielectric-dependent PBE0, 6 runs (114 atoms): 344 to 808 s each on 16 vCPUs (AMD EPYC).", "melt and quench of the insulator on the channel with PET-MAD, 10 runs (238 atoms): 566 to 1,295 s each on 16 vCPUs (AMD EPYC, Intel Xeon).", "r²SCAN relaxation of the stack in our DFT code, 10 runs (238 atoms): 259 to 863 s each on 16 vCPUs (AMD EPYC, Intel Xeon)."]}